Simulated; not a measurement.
{"formula": "LiCa2C3H", "space_group": "P4/mbm", "property": "point defect", "of": {"defect": "N on C's site", "site": ["C", "4g", 0.3624, 0.8624, 0]}, "method": {"name": "HSE06 supercell at one k-point, with the atoms held where r²SCAN left them after a search in PBEsol, and corrected for its size", "program": "VASP 6.6.1, with our DFT code for the band gap and the permittivities, and pydefect 0.10.1 for the correction"}, "notes": ["Charges from +1 to −1 were calculated, in a supercell of 56 atoms whose images lie 9.6 Å apart. There, at one mean-value k-point, away from Γ, VASP relaxed eleven defect structures with PBEsol, and then, with r²SCAN, the best at each charge that the defect held. A relaxation stops, often at its first step in the second functional, once it is predicted to gain under 4 meV more in the first or 8 meV in the second, and that gain is counted. One that runs out of steps may have up to 50 meV left. The size correction (after Kumagai and Oba) uses a static permittivity of 13 to 45 by axis. Of two sites it is on the one that is lowest at a charge of +1, by 1.55 eV in PBEsol. Its other charges were started only there, and on another site its levels may differ.", "Only the nearest neighbours are listed, so longer bonds may be left out.", "The remaining notes are on the crystal's structure and ground state.", "The gap in r²SCAN is typically 20 to 30% too narrow, by our tests."], "caution": "Some of these results are doubtful; see the notes after them.", "values": {"host_band_gap_eV": 2.0}, "structure": {"cell": {"a": 6.792, "c": 3.75}, "sites": [["Li", "2a", 0, 0, 0], ["Ca", "4h", 0.1815, 0.6815, 0.5], ["C", "2d", 0, 0.5, 0], ["C", "4g", 0.3624, 0.8624, 0], ["H", "2b", 0, 0, 0.5]], "relaxed_in": "r²SCAN", "starting_structure": "a measured one from the Crystallography Open Database"}, "ground_state": {"method": "r²SCAN", "program": "our DFT code", "energy_above_hull_meV_per_atom": 0, "magnetic_order": "none"}, "notes_on_the_results": {"notes": ["VASP then ran HSE06 on two of the defect's structures and on the perfect cell, with the atoms held. Those are the states that were stable in r²SCAN or might become so, and the hybrid hasn't tested any other charge. The valence-band top is the perfect cell's highest level, moved by r²SCAN's step from its k-point to the true top, and the gap of 2.0 eV is HSE06's by our DFT code.", "As the Fermi level rises through the gap, the defect's charge seems to go from +1 to −1. (+1/−1) isn't settled: at a charge of 0, the search for a trapped electron found only one that has at most a quarter of its orbital on any one atom, and whose depth this method can't give. Such a carrier can still be a small polaron that one atom shares with its neighbours. By r²SCAN or r²SCAN+rVV10, with the self-interaction taken out, most that we examined had over two thirds of their orbital on seven atoms. Whatever that state's energy, the charges +1 and −1 cross 1.83 eV above the valence-band top and 0.16 eV below the conduction-band bottom, so the donor level is at least that deep. The charge of −1 may not be stable at all, since the state at a charge of 0 may lie lower.", "Counting from the valence-band top, the study from r²SCAN's energies, in the same gap, has (+1/−1) unsettled at 1.72 eV.", "At a charge of +1, it has 1 C at 1.27 Å, where C had 1 C at 1.32 Å. At a charge of −1, it has 1 C at 1.38 Å, where C had 1 C at 1.32 Å, and lies 0.7 Å off the site."], "on_the_method": {"known_error": "Twenty donors' levels were 0.13 eV from measured ones on average, but the eight deeper than 0.1 eV were 0.3 off and the worst 1.2."}}, "run_times": {"this_property": ["Our DFT code, r²SCAN single point (14 atoms, 48 k-points): 9 s on 4 vCPUs (Intel Xeon).", "Our DFT code, HSE06 single point with band energies (14 atoms, 54 k-points, bands at 4 k-points): 40 s on 16 vCPUs (Intel Xeon).", "Our DFT code, r²SCAN single point with band energies (14 atoms, 108 k-points, bands at 4 k-points): 13 s on 4 vCPUs (Intel Xeon).", "Our DFT code, r²SCAN DFPT Γ-point phonons, permittivity and Born charges with their ground state (14 atoms, 80 k-points, further k-points of its own for the field's response): 19 s on 16 vCPUs (AMD EPYC).", "Our DFT code, r²SCAN DFPT Γ-point phonons with their ground state (14 atoms, 350 k-points): 35 s on 16 vCPUs (AMD EPYC).", "pydefect, finite-size charge corrections, 15 runs: 2 to 3 s each on 4 vCPUs (AMD EPYC), summing to 34 s.", "Its runs, timed or not, include those on the perfect crystal, and the semilocal search for the defect's structures."]}}